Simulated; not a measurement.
{"formula": "Ga3Bi", "space_group": "Pm-3m", "property": "orbital make-up of the electronic states", "method": {"name": "r²SCAN, with Löwdin's projections of the states", "program": "our DFT code", "known_error": "In our tests on 61 crystals, our DFT code and VASP agreed within 0.05 eV on a centre and 1 point on a share nine times in ten, but another choice of orbitals often changes a share by 10 to 60% of itself, and typically moves a centre by 0.1 eV, or by 0.3 for an early metal's d and 0.7 for a metal's p."}, "notes": ["Our DFT code projects the states on free atoms' orbitals, made orthogonal by Löwdin's method, and our own script averages over energy, so counts and shares are approximate.", "A shell's centre is the mean energy of the middle 80% of its filled states, over all its element's atoms, and its marks are the means around their 10% and 90% points. Its count includes its share of the bonds, so a formally empty shell has one too.", "Energies are from the Fermi level, and states are counted down to −17 eV. A shell may have gaps between its marks, so its centre is a mean and needn't be a level. Weight in a distant band can pull a mark far out, and the centre too.", "Densities of states are of both spins, and are converged to about 5%, except beside narrow peaks and in dips. Those at the Fermi level are averaged over about 0.1 eV, so beside a steep edge they take in its tail.", "The rest of the states lies in shells that aren't named, such as most elements' outer s, or in no orbital, as between the atoms.", "These states are calculated without spin–orbit coupling, which would split Bi 6p."], "caution": "The crystal's structure or ground state is in some doubt; see the notes after the results.", "structure": {"cell": {"a": 4.484}, "sites": [["Ga", "3c", 0, 0.5, 0.5], ["Bi", "1a", 0, 0, 0]], "relaxed_in": "r²SCAN", "starting_structure": "a calculated one from the Alexandria database"}, "values": {"filled_shells": {"Ga 4s": {"electrons_per_atom": 1.5, "centre_eV": -4.83, "lower_mark_eV": -8.4, "upper_mark_eV": -1.0}, "Ga 4p": {"electrons_per_atom": 1.6, "centre_eV": -3.97, "lower_mark_eV": null, "upper_mark_eV": -0.7}, "Bi 6s": {"electrons_per_atom": 1.7, "centre_eV": -10.51, "lower_mark_eV": -12.3, "upper_mark_eV": -4.0}, "Bi 6p": {"electrons_per_atom": 2.9, "centre_eV": -3.28, "lower_mark_eV": -7.5, "upper_mark_eV": -0.5}}, "states_at_the_fermi_level_per_eV_per_atom": 0.44, "mean_states_per_eV_per_atom_in_ranges_from_the_fermi_level": {"−1.5 to 0 eV": 0.45, "−0.3 to 0 eV": 0.53, "0 to 0.3 eV": 0.36, "0 to 1.5 eV": 0.39}, "shares_at_the_fermi_level_percent": {"Ga 4p": 38, "Bi 6p": 32, "Ga 4s": 26, "Bi 6s": 2, "the rest": 3}, "states_at_the_fermi_level_per_eV_per_atom_of_its_element": {"Ga 4s": 0.15, "Ga 4p": 0.22, "Bi 6s": 0.033, "Bi 6p": 0.57}}, "ground_state": {"method": "r²SCAN", "program": "our DFT code", "energy_above_hull_meV_per_atom": 257, "magnetic_order": "none"}, "notes_on_the_results": {"notes": ["Part of Ga 4p lies far down, among the s bands, which pull its lower mark down to −10.4 eV, so that isn't given as a value.", "Within 1.5 eV of the Fermi level the density of states, per eV and atom and averaged over about 0.1 eV, is highest (0.56) at −0.15 eV. Within 1.5 eV of the Fermi level it is lowest (0.27) at +1.20 eV.", "The remaining notes are on the crystal's structure and ground state.", "Another structure of this formula, one built by analogy with a form of Tl₃Bi, in space group P6_3/mmc, lies 35 meV per atom below the crystal."]}, "run_times": {"this_property": ["Our DFT code, r²SCAN single point with density of states (4 atoms, 8×8×8 k-mesh, 15×15×15 k-mesh for the density of states): 10 s on 4 vCPUs (AMD EPYC)."]}}